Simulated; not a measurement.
{"formula": "SrPb3I8", "space_group": "R-3m", "property": "relaxed structure and formation energy", "method": {"name": "r²SCAN+rVV10", "program": "dft", "known_error": "On layered crystals in our tests, it missed measured formation enthalpies by 0.08 eV per atom and volumes by 1.9% on average. Its competing phases and elements may have used any of our builds. Put on one zero, their energies agreed within 0.13 meV per atom in nine of ten, but about one magnetic run in fifty ended in another state."}, "notes": ["A learned potential took the relaxation's first steps, and DFT finished it. No distortion of lower symmetry was looked for, except any that an order of spins or orbitals brings, so the crystal may be unstable against one.", "The values with spin–orbit coupling rest on a further run, with no atom moved. All the others leave it out. In our tests on four compounds of Pb, formation energies lay 0.12 eV per atom below measured enthalpies on average without the coupling, and 0.03 below with it.", "The hull is built from a list of measured and predicted phases of these elements, in the same method. Most of those were relaxed by a learned potential and then loosely by DFT, which in a few left the potential's cell as it was.", "Without spin–orbit coupling, which lowers free atoms of Tl, Pb, Bi and Po, the cohesive energy is too high.", "A label such as I1 counts that element's sites, in the structure's order.", "The formation energy is relative to fcc Sr (ferromagnetic in r²SCAN+rVV10, unlike the real metal; the moments lower that metal by about 8 meV per Sr atom), fcc Pb and solid I₂.", "Our list of phases has no other structure of this formula, so none was compared.", "Without spin–orbit coupling, the gap in r²SCAN+rVV10 of a halide of Tl or Pb is typically about 10% too narrow.", "With spin–orbit coupling a gap in r²SCAN+rVV10 is usually too narrow, so it needn't be nearer the real one than the gap without."], "structure": {"cell": {"a": 9.235, "c": 21.134}, "sites": [["Sr", "3a", 0, 0, 0], ["Pb", "9e", 0.5, 0, 0], ["I", "6c", 0, 0, 0.2455], ["I", "18h", 0.1651, 0.8349, 0.579]], "relaxed_in": "r²SCAN+rVV10", "before_relaxation": {"source": "a calculated one from the Alexandria database", "space_group": "R-3m", "cell": {"a": 9.428, "c": 22.507}, "sites": [["Sr", "3a", 0, 0, 0], ["Pb", "9e", 0.5, 0, 0], ["I", "6c", 0, 0, 0.2515], ["I", "18h", 0.1652, 0.8348, 0.5851]]}}, "values": {"formation_energy_eV_per_atom": -1.031, "energy_above_hull_meV_per_atom": 5, "cohesive_energy_eV_per_atom": 2.94, "band_gap_eV": 2.86, "gap_is_direct": false, "least_direct_gap_eV": 2.95, "density_g_per_cm3": 5.5, "volume_Å3_per_atom": 43.36, "magnetic_order": "none", "formation_energy_with_spin_orbit_eV_per_atom": -0.96, "band_gap_with_spin_orbit_eV": 2.2, "least_direct_gap_with_spin_orbit_eV": 2.23, "dimensions_of_bonding": 2, "is_polar": false, "nearest_neighbours_Å": {"Pb–I": 3.24, "Sr–I": 3.27}, "neighbours": {"Sr": "6 I at 3.27 Å [SrI₆ octahedron]", "Pb": "6 I (4 at 3.24 and 2 at 3.25 Å) [PbI₆ octahedron]", "I1": "3 Pb at 3.25 Å", "I2": "2 Pb at 3.24 Å and 1 Sr at 3.27 Å"}, "lowest_mixture_of_other_formulas": [{"formula": "PbI2", "space_group": "P6_3mc", "share_of_atoms": 0.75, "formation_energy_eV_per_atom": -0.732, "structure_is_from": "the Materials Project"}, {"formula": "SrI2", "space_group": "Pnma", "share_of_atoms": 0.25, "formation_energy_eV_per_atom": -1.944, "structure_is_from": "the Materials Project"}], "energy_above_that_mixture_meV_per_atom": 5}, "notes_on_the_results": {"notes": ["Through its 6 I, Sr shares edges with 6 Pb. Through its 6 I, Pb shares edges with 2 Sr and 4 Pb.", "The strongest bonds, judged by their lengths, form layers, and the shortest contact between those is I–I at 4.26 Å.", "The relaxed crystal is itself among the listed phases, one from Alexandria.", "No moments survive from a start with parallel spins.", "The band gap is indirect, from the zone-boundary point k = (0, 0.5, 1) to the zone-boundary point k = (0, 0, 1.5). The least direct gap lies at the zone-boundary point k = (0, 0, 1.5). Here k is in the reciprocal axes of the conventional cell."]}, "run_times": {"relaxation_and_ground_state": ["The learned potential PET-MAD, first guess at the structure, which DFT may not use (12 atoms): 9 s on 4 vCPUs (AMD EPYC).", "r²SCAN+rVV10 single point, 2 runs (12 atoms): 11 s (16 k-points) and 17 s (3×3×3 k-mesh, spin-polarised) on 4 vCPUs (Intel Xeon).", "r²SCAN+rVV10 relaxation, 2 runs (12 atoms): 8 s (80 k-points, 2 steps) and 9 s (3×3×3 k-mesh, 6 steps) on 16 vCPUs (Intel Xeon).", "r²SCAN+rVV10 single point with band energies, 2 runs (12 atoms, 3×3×3 k-mesh): 8 s (bands at 24 k-points) and 9 s (bands at 35 k-points) on 16 vCPUs (Intel Xeon).", "r²SCAN+rVV10+SOC single point with band energies, 2 runs (12 atoms, 16 k-points): 8 s (bands at 9 k-points) and 21 s (with a search for the band edges over many further k-points) on 16 vCPUs.", "Together these used 19 vCPU-minutes."]}}